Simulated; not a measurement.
{"formula": "Mn3B4", "space_group": "Immm", "property": "relaxed structure and formation energy", "method": {"name": "r²SCAN", "program": "dft", "known_error": "On magnetic metals in our tests, it missed measured formation enthalpies by 0.08 eV per atom and volumes by 2% on average."}, "notes": ["The hull is built from a list of measured and predicted phases of these elements, in the same method. Most of those were relaxed by a learned potential and then loosely by DFT, which in a few left the potential's cell as it was.", "In our tests the cohesive energies of 22 transition metals missed by 0.4 eV per atom on average, and a compound carries its elements' errors in proportion.", "The states at the Fermi level are averaged over about 0.1 eV.", "A label such as Mn1 counts that element's sites, in the structure's order.", "The formation energy is relative to antiferromagnetic δ-Mn (lower in r²SCAN than its usual form) and α-rhombohedral B.", "Our list of phases has no other structure of this formula, so none was compared.", "r²SCAN can give a metal moments that are too large, or that the real one lacks, and can choose the wrong order."], "structure": {"cell": {"a": 2.943, "b": 3.002, "c": 12.874}, "sites": [["Mn", "2a", 0, 0, 0], ["Mn", "4j", 0.5, 0, 0.1873], ["B", "4i", 0, 0, 0.4334], ["B", "4j", 0.5, 0, 0.3585]], "relaxed_in": "r²SCAN", "before_relaxation": {"source": "a measured one from the Crystallography Open Database", "space_group": "Immm", "cell": {"a": 2.96, "b": 3.032, "c": 12.86}, "sites": [["Mn", "2a", 0, 0, 0], ["Mn", "4j", 0.5, 0, 0.186], ["B", "4i", 0, 0, 0.443], ["B", "4j", 0.5, 0, 0.371]]}}, "values": {"formation_energy_eV_per_atom": -0.393, "energy_above_hull_meV_per_atom": 20, "cohesive_energy_eV_per_atom": 5.31, "band_gap_eV": 0.0, "states_at_fermi_level_per_eV_per_atom": 0.26, "unenhanced_sommerfeld_coefficient_mJ_per_K2_per_mol_of_atoms": 0.61, "density_g_per_cm3": 6.07, "volume_Å3_per_atom": 8.13, "magnetic_order": "ferromagnetic", "kind_of_order_is_decided_in_this_method": true, "net_moment_μB_per_formula_unit": 7.03, "dimensions_of_bonding": 3, "is_polar": false, "nearest_neighbours_Å": {"B–B": 1.71, "Mn–B": 2.16}, "neighbours": {"Mn1": "12 B (8 at 2.27 and 4 at 2.36 Å) and 8 Mn (4 at 2.83, 2 at 2.94 and 2 at 3.00 Å)", "Mn2": "7 B (2 at 2.16, 4 at 2.18 and 1 at 2.20 Å) and 10 Mn at 2.65 to 3.00 Å", "B1": "3 B (1 at 1.71 and 2 at 1.76 Å) and 6 Mn (2 at 2.16 and 4 at 2.27 Å)", "B2": "2 B at 1.76 Å (114° apart) and 7 Mn (4 at 2.18, 1 at 2.20 and 2 at 2.36 Å)"}, "lowest_mixture_of_other_formulas": [{"formula": "MnB", "space_group": "Pnma", "share_of_atoms": 0.762, "formation_energy_eV_per_atom": -0.468, "structure_is_from": "the Materials Project"}, {"formula": "MnB4", "space_group": "Pnnm", "share_of_atoms": 0.238, "formation_energy_eV_per_atom": -0.236, "structure_is_from": "the Materials Project"}], "energy_above_that_mixture_meV_per_atom": 20}, "measured": ["Measured at an unlisted temperature: a = 2.960 Å, b = 3.032 Å and c = 12.860 Å (Acta Chemica Scandinavica, 1950; COD 1511484). The relaxed volume is 1.4% smaller. In the measured cell, the relaxed fractional coordinates put every atom within 0.17 Å of its measured place. The coordinates given as measured for Mn₃B₄ (COD 1511484) are doubtful, since they give a B–B bond of 1.47 Å, far shorter than in related borides. So their distance from the relaxed ones may not be the method's error.", "The measured magnetic order is antiferromagnetic, collinear, by neutron diffraction (Neov and Legrand, Physica Status Solidi (b), 1972).", "The measured ordered moment of its Mn atoms is 2.92 μB, the larger of two Mn sites' saturated moments, by neutron diffraction (Neov and Legrand, Physica Status Solidi (b), 1972).", "The measured Néel temperature is 392 K, at which only one of two Mn sites orders, by neutron diffraction (Neov and Legrand, Physica Status Solidi (b), 1972).", "The measured hardness is 16.3 GPa, a Vickers hardness (quoted by Zhao et al., arXiv:2305.19991, 2023).", "A real order can be non-collinear, or repeat over a longer distance than any of the few arrangements that are calculated.", "An ordered moment that is measured by neutrons includes the orbital part, and in an antiferromagnet is lowered by zero-point fluctuations of the spins, while a calculated one is the spin within a sphere.", "Measured: band gap 0 eV (metallic, no gap).", "Measured: density 5.983 g/cm³ (X-ray).", "Measured: density 5.98 g/cm³ (orthorhombic, theoretical density from lattice).", "Measured: density 5.98 g/cm³ (orthorhombic, theoretical density).", "Measured: formation enthalpy -0.35 eV/atom (orthorhombic, 298 K).", "Measured: formation enthalpy -236.4 kJ/mol, or -0.35 eV/atom (orthorhombic, 298 K).", "Measured: volume 8.24 Å³/atom (diffraction)."], "notes_on_the_results": {"notes": ["DFT reaches this structure both by itself and after a learned potential has taken the relaxation's first steps. No distortion of lower symmetry was looked for, except any that an order of spins or orbitals brings, so the crystal may be unstable against one.", "The relaxed crystal is itself among the listed phases, one from the Materials Project, and the Materials Project or the COD lists a sample in its space group.", "Its electrons could fill whole bands, but these overlap the next by at least 1.77 eV."]}, "run_times": {"relaxation_and_ground_state": ["r²SCAN single point, 10 runs (7 atoms): from 5 s (800 k-points, light settings) to 49 s (800 k-points, spin-polarised, light settings) on 4 vCPUs (AMD EPYC), summing to 3.8 min.", "r²SCAN single point, 15 runs (spin-polarised): from 6 s (14 atoms, 400 k-points, light settings) to 42 s (28 atoms, 400 k-points, light settings) on 16 vCPUs, summing to 4.1 min.", "r²SCAN relaxation, 4 runs (spin-polarised): from 18 s (7 atoms, 675 k-points, 6 steps) to 1.8 min (14 atoms, 336 k-points, 9 steps) on 16 vCPUs, summing to 4.3 min.", "r²SCAN relaxation (7 atoms, 243 k-points, spin-polarised, 7 steps): 29 s on 4 vCPUs (AMD EPYC).", "r²SCAN single point with band energies (7 atoms, 1,600 k-points, bands at 623 k-points, spin-polarised): 13 s on 16 vCPUs (AMD EPYC).", "Together these used 2.6 vCPU-hours."]}}